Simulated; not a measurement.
{"formula": "PtSb2", "space_group": "Pa-3", "property": "sound speeds, the Debye temperature, and rough estimates of the thermal conductivity", "method": {"name": "Christoffel's equation for sound, starting from the crystal as relaxed in AM05", "program": "VASP 6.6.1", "run_in": "AM05", "by_quantity": ["Debye temperature, longitudinal speed of sound, transverse speed of sound: AM05, from the elastic constants"], "in_general": "The elastic constants, from strained cells in the ground state's own method, give the speeds and the Debye temperature. Cahill's model gives the conductivity of a glass, and Slack's formula a rough one for the crystal, with no scattering calculated and the anharmonicity guessed from Poisson's ratio. In our test on 51 measured crystals, with r²SCAN's elastic constants, Slack's was typically off by a factor of 2.6, either way. The ground state's own program gives the stresses. Our own scripts fit the elastic constants to them, and apply the published formulas."}, "values": {"longitudinal_sound_speed_of_a_polycrystal_in_km/s": 4.34, "shear_sound_speed_of_a_polycrystal_in_km/s": 2.41, "Debye_mean_of_the_sound_speeds_in_km/s": 2.66, "highest_sound_speed_in_any_direction_in_km/s": 4.69, "lowest_sound_speed_in_any_direction_in_km/s": 2.14, "acoustic_impedance_of_a_polycrystal_in_MRayl": 47.1, "Debye_temperature_from_the_elastic_constants_in_K": 281, "least_lattice_thermal_conductivity_at_300_K_by_Cahill's_model_in_W/(m_K)": 0.6, "lattice_thermal_conductivity_at_300_K_by_Slack's_formula_in_W/(m_K)": null}, "structure": {"cell": {"a": 6.453}, "sites": [["Pt", "4a", 0, 0, 0], ["Sb", "8c", 0.3743, 0.3743, 0.3743]], "relaxed_in": "AM05", "starting_structure": "a measured one from the Crystallography Open Database"}, "notes_on_the_results": {"notes": ["Sound, from the elastic constants by VASP's AM05: in a polycrystal 4.34 km/s lengthwise and 2.41 in shear, from a bulk modulus of 120 GPa, a shear modulus of 63.0 GPa and a density of 10.84 g/cm³. Its acoustic impedance is 47.1 MRayl.", "The three waves' speeds in km/s are 4.69, 2.14 and 2.14 along a. Over all directions they range from 2.14 to 4.69.", "Debye temperature: 281 K, from a mean speed of 2.66 km/s, which is over the single crystal's directions and weights the slowest waves most.", "Cahill's model gives 0.60 W/(m K) at 300 K for the conductivity that its lattice would have as a glass, which is roughly the least that it could have.", "In AM05 it is a metal, whose electrons carry and scatter heat, so Slack's estimate is left out."]}, "run_times": {"this_calculation": ["The learned potential PET-OMat, finite-difference Hessian to precondition DFT's relaxation, 2 runs (12 atoms): 9 to 10 s each on 4 vCPUs (AMD EPYC).", "VASP, AM05 relaxation in a fixed cell for the elastic constants, 2 runs (12 atoms, 9×9×9 k-mesh, 3 steps): 46 to 48 min each on 16 vCPUs (AMD EPYC).", "Together these used 25 vCPU-hours."]}}